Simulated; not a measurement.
{"formula": "YAu6Ga", "space_group": "C2/m", "property": "Bader charges", "method": {"name": "r²SCAN, with Bader's analysis of the density", "program": "our DFT code", "known_error": "In our tests on over 100 crystals, our DFT code's and VASP's mean charges of an element differed by 0.01 e in the median, and by about 0.3 e at most, in perchlorates, where our DFT code's match a calculation with all the electrons."}, "notes": ["Sites are numbered by element in the order of the structure's list, and are given only where an element's atoms differ by 0.05 e or more.", "A Bader charge is not an oxidation state: in a salt it's usually smaller, and in an alloy it also counts how the atoms share the space.", "Our own script averages the atoms' charges, and gives any maximum of the density on a bond between two like atoms of a non-metal or metalloid to those atoms.", "Electrons between the atoms, as in an electride, count as an atom's unless the density has a maximum there.", "The values leave out spin–orbit coupling."], "values": {"mean_charges_e": {"Y": 1.85, "Au": -0.42, "Ga": 0.7}, "charges_of_unlike_sites_e": {"Au1": -0.33, "Au2": -0.51, "Au3": -0.44}, "mean_basin_volumes_Å3": {"Y": 13.5, "Au": 20.2, "Ga": 12.9}}, "structure": {"cell": {"a": 9.372, "b": 4.36, "c": 7.831, "beta": 112.47}, "sites": [["Y", "2a", 0, 0, 0], ["Au", "4i", 0.2207, 0, 0.3784], ["Au", "4i", 0.2602, 0, 0.8654], ["Au", "4i", 0.4798, 0, 0.2692], ["Ga", "2c", 0, 0, 0.5]], "relaxed_in": "r²SCAN", "starting_structure": "a calculated one from the Alexandria database"}, "ground_state": {"method": "r²SCAN", "program": "our DFT code", "energy_above_hull_meV_per_atom": 54, "magnetic_order": "none"}, "run_times": {"this_property": ["Our DFT code, r²SCAN single point with Bader charges (8 atoms, 675 k-points): 13 s on 16 vCPUs (AMD EPYC)."]}}